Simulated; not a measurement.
{"formula": "MgZnSe2", "space_group": "Pmn2_1", "property": "vacancy", "of": {"defect": "Zn vacancy", "charge": 0}, "method": {"name": "r²SCAN+rVV10 supercell, relaxed in a fixed cell", "program": "dft", "known_error": "In 25 pure metals the vacancy's energy was 0.3 eV from the measured one on average and up to 1.1 eV off, and five vacancies other than O's in compounds with a gap were 0.2 to 1.1 eV too low; no alloy or metallic compound was checked, and of magnetic compounds only two oxides, whose O vacancies were 0.3 and 0.9 eV too high."}, "notes": ["It is in a supercell of 64 atoms that repeats every 11.6 Å.", "In the compound the chemical potential of Zn is at most its element's, and wherever it is lower, the vacancy costs less by as much.", "Only the neutral defect was calculated, though in a crystal with a gap a charged one may cost less.", "The remaining notes are on the crystal's structure and ground state.", "The gap in r²SCAN+rVV10 is typically 20 to 30% too narrow, by our tests."], "structure": {"cell": {"a": 4.08, "b": 8.203, "c": 5.783}, "sites": [["Mg", "2a", 0, 0.1315, 0], ["Zn", "2a", 0, 0.6188, 0.004], ["Se", "2a", 0, 0.3832, 0.264], ["Se", "2a", 0, 0.8679, 0.2374]], "relaxed_in": "r²SCAN+rVV10", "starting_structure": "a calculated one from the Alexandria database"}, "values": {"formation_energy_with_its_atom_put_in_its_element_eV": 4.19, "the_same_with_no_atom_moved_eV": 4.26, "element_as": "hcp Zn (space group P6_3/mmc)", "change_of_net_moment_muB": 2.0}, "ground_state": {"method": "r²SCAN+rVV10", "program": "dft", "energy_above_hull_meV_per_atom": 25, "magnetic_order": "none"}, "notes_on_the_results": {"notes": ["Relaxing moves the nearest atoms: 4 Se by 0.03 to 0.15 Å inwards.", "The crystal's gap in r²SCAN+rVV10 is 2.49 eV, and the vacancy leaves 2.0 empty states about 0.2 eV above the valence band.", "A learned potential (PET-OMat) gave DFT its first guess, and found no other low minimum by pushing the atoms around this vacancy. Four further starting structures for DFT had a new bond between two of the vacancy's anions. Those gave no clearly lower form. Also relaxed: the same site from a starting structure with bonded anions, at the same energy (its largest move is Se's 1.14 Å and its shortest new contact is Se–Se at 2.44 Å); the same site from a starting structure with bonded anions, 0.04 eV higher (its largest move is Se's 1.12 Å and its shortest new contact is Se–Se at 2.42 Å); the same site from a starting structure with bonded anions, 0.12 eV higher (its largest move is Se's 1.02 Å and its shortest new contact is Se–Se at 2.44 Å). A hybrid might put the form with bonded anions lowest, since a functional without exact exchange favours holes that are spread out. HSE with 34.5% exact exchange and spin–orbit coupling puts the Te–Te pair of CdTe's Cd vacancy 0.52 eV under the tetrahedral form (Kavanagh et al., arXiv:2103.00984)."]}, "run_times": {"this_property": ["The learned potential PET-OMat, relaxations of a supercell with a vacancy (63 atoms, 1 defect position): 23 s on 16 vCPUs (Intel Xeon).", "r²SCAN+rVV10 relaxation in a fixed cell, 3 runs (9 k-points, 4 steps): from 41 s (64 atoms) to 73 s (63 atoms, spin-polarised) on 16 vCPUs (AMD EPYC), summing to 2.7 min.", "r²SCAN+rVV10 single point, 4 runs (63 atoms, spin-polarised): from 49 s (9 k-points) to 1.9 min (16 k-points) on 16 vCPUs, summing to 5.9 min.", "r²SCAN+rVV10 single point (63 atoms, 9 k-points, spin-polarised): 5 s on one H100 GPU.", "r²SCAN+rVV10 single point, 3 runs: from 12 s (8 atoms, 128 k-points) to 7.5 min (63 atoms, 9 k-points, spin-polarised) on 4 vCPUs, summing to 7.9 min.", "r²SCAN+rVV10 relaxation in a fixed cell, 4 runs (63 atoms, 9 k-points): from 57 s (6 steps) to 2.5 min (8 steps) on 16 vCPUs (Intel Xeon), summing to 6.9 min.", "r²SCAN+rVV10 single point, 11 runs (63 atoms): from 54 s to 2.9 min (both of those: 9 k-points, spin-polarised) on 16 vCPUs, summing to 17 min.", "Together these used 9.3 vCPU-hours and 5 s of an H100.", "Its runs, timed or not, include those on the perfect crystal, but not any shared ones behind its element's energy."]}}